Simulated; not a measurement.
{"formula": "CeAg3I8", "space_group": "R-3m", "property": "Bader charges", "method": {"name": "r²SCAN+rVV10, with Bader's analysis of the density", "program": "our DFT code", "known_error": "In our tests on over 100 crystals, our DFT code's and VASP's mean charges of an element differed by 0.01 e in the median, and by about 0.3 e at most, in perchlorates, where our DFT code's match a calculation with all the electrons."}, "notes": ["Sites are numbered by element in the order of the structure's list, and are given only where an element's atoms differ by 0.05 e or more.", "A Bader charge is not an oxidation state: in a salt it's usually smaller, and in an alloy it also counts how the atoms share the space.", "Our own script averages the atoms' charges, and gives any maximum of the density on a bond between two like atoms of a non-metal or metalloid to those atoms.", "Electrons between the atoms, as in an electride, count as an atom's unless the density has a maximum there.", "The values leave out spin–orbit coupling.", "The remaining notes are on the crystal's structure and ground state.", "r²SCAN leaves the 4f electron of trivalent Ce at the Fermi level, which can make an insulator a metal. A partly filled 4f shell has several states in r²SCAN, and a calculation can end in one that is up to 0.1 eV per atom above the lowest.", "Without a U, r²SCAN+rVV10 can turn an insulating oxide or halide with moments into a metal.", "r²SCAN+rVV10 can give a metal moments that are too large, or that the real one lacks, and can choose the wrong order."], "caution": "The crystal's structure or ground state is in some doubt; see the notes after the results.", "structure": {"cell": {"a": 8.453, "c": 20.677}, "sites": [["Ag", "9d", 0.5, 0, 0.5], ["Ce", "3b", 0, 0, 0.5], ["I", "6c", 0, 0, 0.2404], ["I", "18h", 0.1648, 0.8352, 0.5889]], "relaxed_in": "r²SCAN+rVV10", "starting_structure": "a calculated one from the Alexandria database"}, "values": {"mean_charges_e": {"Ag": 0.41, "Ce": 1.85, "I": -0.39}, "charges_of_unlike_sites_e": {"I1": -0.28, "I2": -0.42}, "mean_basin_volumes_Å3": {"Ag": 20.1, "Ce": 20.3, "I": 43.2}}, "ground_state": {"method": "r²SCAN+rVV10", "program": "our DFT code", "energy_above_hull_meV_per_atom": 39, "magnetic_order": "ferromagnetic", "kind_of_order_is_decided_in_this_method": false}, "notes_on_the_results": {"notes": ["The remaining notes are on the crystal's structure and ground state.", "The crystal's relaxation began in space group C2/m with 12 atoms in the primitive cell, and ended within 0.03 Å of the higher symmetry of space group R-3m.", "The magnetic order is undecided, since a rougher run with opposed spins, which are slight within the atomic spheres, ended near or below parallel spins and wasn't followed up.", "Spin–orbit coupling takes the ground state's density of states at the Fermi level from 0.75 to 0.94 per eV per atom. So large a change may come from a sharp peak, and is then unreliable.", "Spin–orbit coupling takes the ground state's largest spin moment from 0.15 to 0.04 μB."]}, "run_times": {"this_property": ["Our DFT code, r²SCAN+rVV10 single point with Bader charges (12 atoms, 6×6×6 k-mesh, spin-polarised): 91 s on 16 vCPUs (AMD EPYC)."]}}